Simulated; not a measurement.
{"material": "amorphous Ge₂₉S₇₁", "nominal_atomic_percent": {"Ge": 29.0, "S": 71.0}, "how_its_cells_were_made": "A learned potential (a NEP) cooled 6 melts of about 100 atoms (starting temperature 1200 K) at 0.7 K/ps, under 0.3 GPa, and another, PET-MAD, annealed them. VASP, in r²SCAN+rVV10 without spin, then relaxed each glass's atoms and volume at 0 K. The melts were cooled under a load, which was chosen to bring six trial glasses near their measured densities. So fast a quench leaves more disorder than a real glass has, and the composition may really crystallise or unmix.", "cells": 6, "density": {"method": "The volume that VASP's r²SCAN+rVV10 gave after the learned potential's quench.", "known_error": "It was about 4% under the measured density in 32 chalcogenide glasses and films.", "g_per_cm3": 2.51}, "thermal_conductivity": {"method": "Calculated by the harmonic theory of Allen and Feldman, in r²SCAN+rVV10 without spin, by our plane-wave PAW DFT code. That relaxed each cell's atoms again at its volume, to 0.003 eV/Å, and found its force constants by perturbation theory, at 300 eV and Γ. They were interpolated to 4×4×4 wavevectors, with the long-ranged forces of the Born charges. A mode's diffusivity sums its couplings to the others by the heat flux, and we gave that sum's delta function a Gaussian's standard deviation of 0.61 to 0.64 meV, which is four spacings of the lower half of the modes. The modes have Bose–Einstein statistics, and the structure is frozen at every temperature. Anharmonicity, the long free paths of sound waves, any electrons' heat and a film's interfaces are left out.", "known_error": "It usually reads low, and it failed its check on changes. For about 35 chalcogenide glasses and films at room temperature, it gave a median of about 0.75 of the measured value, and 0.6 to 1.15 for eight in ten. Most bulk selenides read about 0.7, as did Ge₂Sb₂Te₅, the best-measured film, while one laboratory's films and two Te-rich glasses mostly read high. It followed the changes among bulk Ge–Ga–Se glasses, but among like tellurides it did worse than assuming none. Other temperatures are unchecked, and many such glasses soften or crystallise below 600 K.", "numerical_tests": "In tests on about ten chalcogenide cells, another k-point moved the value at 300 K by up to 4%, and the recommended 500 eV by about 1% at most. Leaving out the Born charges' forces lowered it by 2 to 6%. VASP's force constants, with our own sum, gave 7% more in one cell. Twice the atoms moved GeSe₂'s by −1 ± 3%.", "cautions": ["Some of these results are doubtful; see the notes after them."], "at_300_k_w_per_m_k": 0.197, "its_standard_error_over_the_cells": 0.007, "by_cell_at_300_k_w_per_m_k": {"1": 0.218, "2": 0.19, "3": 0.2, "4": 0.171, "5": 0.187, "6": 0.214}, "thermal_diffusivity_at_300_k_mm2_per_s": 0.157, "by_temperature_w_per_m_k": {"100 K": 0.154, "150 K": 0.174, "200 K": 0.186, "250 K": 0.192, "300 K": 0.197, "400 K": 0.201, "500 K": 0.204, "600 K": 0.205}, "notes_on_the_results": {"cautions": ["In cell 6, some interpolated modes away from Γ are imaginary, and are left out."]}}, "minimum_thermal_conductivity": {"method": "Cahill and Pohl's formula, for comparison, with the speeds of sound from Voigt's averages of VASP's r²SCAN+rVV10 elastic constants. For those a learned potential proposed how the ions follow a strain.", "known_error": "It reads high. For about 35 chalcogenides, the value at 300 K was a median 1.3 times the measured one, and 1.1 to 2.1 for eight in ten. Such cells' Young's moduli average about 14% under the measured ones, so the speeds are probably a little low.", "longitudinal_and_transverse_speeds_km_per_s": [2.48, 1.37], "at_300_k_w_per_m_k": 0.3, "at_high_temperature_w_per_m_k": 0.31}, "thermodynamics": {"method": "Our harmonic sums over the same r²SCAN+rVV10 modes of our DFT code, at constant volume.", "known_error": "They weren't checked against measurements. They leave out anharmonicity, expansion, the glass transition and the configurational entropy.", "heat_capacity_j_per_g_k": {"100 K": 0.282, "150 K": 0.375, "200 K": 0.435, "250 K": 0.474, "300 K": 0.499, "400 K": 0.527, "500 K": 0.541, "600 K": 0.549}, "vibrational_entropy_at_300_k_j_per_k_and_mole_of_atoms": 30.6, "zero_point_energy_mev_per_atom": 43.4}, "vibrations": {"method": "Our sums over the same harmonic r²SCAN+rVV10 modes and Allen–Feldman diffusivities of our DFT code, with the cells pooled. A participation ratio is 1 where all atoms share a mode's energy equally.", "known_error": "They weren't checked against measurements. In four cells of various glasses, VASP's wavenumbers agreed within about 5 cm⁻¹ (root mean square). So small a cell describes the lowest band poorly, and overstates a localised mode's participation ratio.", "columns": ["per cent of the modes", "their mean diffusivity in mm²/s", "per cent of the conductivity at 300 K", "their mean participation ratio at Γ", "per cent of the infrared intensity at Γ, by the Born charges of every cell"], "by_wavenumber_per_cm": {"0 to 50": [8.5, 0.454, 28.0, 0.49, 0.1], "50 to 100": [14.6, 0.279, 29.3, 0.46, 0.6], "100 to 150": [16.2, 0.172, 19.6, 0.41, 3.1], "150 to 200": [12.5, 0.1, 8.5, 0.33, 5.8], "200 to 250": [5.1, 0.029, 1.0, 0.16, 1.3], "250 to 300": [0.6, 0.006, 0.0, 0.04, 0.7], "300 to 350": [10.0, 0.037, 2.2, 0.14, 22.9], "350 to 400": [15.8, 0.087, 7.7, 0.26, 49.6], "400 to 450": [12.7, 0.056, 3.7, 0.2, 14.8], "450 to 500": [3.3, 0.002, 0.0, 0.03, 1.0], "500 to 550": [0.7, 0.0, 0.0, 0.03, 0.1]}}, "dielectric_response": {"method": "Perturbation theory in r²SCAN+rVV10 by our DFT code, on one shifted k-point, with the ions' part from the harmonic modes at Γ. One soft mode can dominate that part in a cell, so these are medians over every cell.", "known_error": "These weren't checked against measurements, and defect levels in a quenched cell's gap can inflate them. In 99 chalcogenide cells the electronic constant was a median 6% above that of a method in VASP, and the static one 9%.", "electronic_dielectric_constant": 4.29, "static_dielectric_constant": 5.71, "mean_born_charges_e": {"Ge": 2.44, "S": -1.0}}, "run_times": ["r²SCAN+rVV10 relaxation, perturbation theory with a field and Allen–Feldman sums in our DFT code, 6 runs (100 atoms): 553 to 628 s each on 16 vCPUs (AMD EPYC)."]}